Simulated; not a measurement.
{"formula": "ZnSc2S4", "space_group": "Fd-3m", "property": "an insulator's band gap by Slater's half-occupation idea, a semilocal stand-in for GW", "method": {"name": "the DFT-1/2 method, starting from the crystal as relaxed in r²SCAN", "program": "VASP 6.6.1; Quantum ESPRESSO 7.5 for the free atoms' tabulated potentials", "run_in": "PBEsol-1/2", "in_general": "Ferreira, Marques and Teles's method (2008) adds to PBEsol the change in an atom's potential on losing half an electron, cut off to give the widest gap. It is self-consistent, without spin–orbit coupling. Against Tran and Blaha's measured gaps (2017), ours average 0.3 eV too wide for 32 semiconductors (at worst 1.0), and too narrow for five wide-gap oxides (0.5), seven wide-gap halides (1.0), and copper(I) oxide and halides (0.9). Quantum ESPRESSO's atomic code gives that change in the potential, and VASP the levels. Our own scripts trim the change, add it to the PAW data, choose the shells and radii, and find the band edges.", "caveats": ["Its base functional and its rule for d shells were kept here partly because the alternatives overshot measured gaps further, and this crystal may have been among those compared."]}, "values": {"band_gap_in_PBEsol-1/2_in_eV": 1.87, "excess_of_the_least_direct_gap_over_the_band_gap_in_PBEsol-1/2_in_eV": 0}, "structure": {"origin_choice": 2, "cell": {"a": 10.491}, "sites": [["Zn", "8a", 0.125, 0.125, 0.125], ["Sc", "16d", 0.5, 0.5, 0.5], ["S", "32e", 0.2545, 0.2545, 0.2545]], "relaxed_in": "r²SCAN", "starting_structure": "a calculated one from the Materials Project"}, "notes_on_the_results": {"notes": ["Band gap in PBEsol-1/2, by VASP, on the structure that r²SCAN gave: 1.87 eV, direct, at Γ.", "In plain PBEsol, the valence top's projection on the atoms' orbitals is 93% S p. Half an electron was taken from S 3p.", "The radius was scanned on a coarser k-mesh, where plain PBEsol gives a gap of 0.43 eV. With S 3p's potential cut off at 1.57, 1.83 and 2.14 Å, the gap is 1.74, 1.87 and 1.63 eV, so 1.79 Å was taken, at the peak of a curve through those.", "With the correction, the projection is 90% S p at the valence top, and 57% Sc d, 28% Zn s and 11% S d at the conduction bottom.", "Band gap in r²SCAN itself, by our DFT code in the ground state: 0.93 eV, direct, at Γ."]}, "run_times": {"this_calculation": ["VASP, PBEsol-1/2 ground state and band-edge search, with the coarser runs that choose the correction (14 atoms, 4×4×4 k-mesh): 4.1 min on 16 vCPUs (Intel Xeon)."]}}